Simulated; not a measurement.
{"formula": "Cs2TiGe3O9", "space_group": "P6_3/m", "property": "orbital make-up of the electronic states", "method": {"name": "r²SCAN, with Löwdin's projections of the states", "program": "our DFT code", "known_error": "In our tests on 61 crystals, our DFT code and VASP agreed within 0.05 eV on a centre and 1 point on a share nine times in ten, but another choice of orbitals often changes a share by 10 to 60% of itself, and typically moves a centre by 0.1 eV, or by 0.3 for an early metal's d and 0.7 for a metal's p."}, "notes": ["Our DFT code projects the states on free atoms' orbitals, made orthogonal by Löwdin's method, and our own script averages over energy, so counts and shares are approximate.", "A shell's centre is the mean energy of the middle 80% of its filled states, over all its element's atoms, and its marks are the means around their 10% and 90% points. Its count includes its share of the bonds, so a formally empty shell has one too.", "What a shell has below the lowest energy that is counted, as in the 2s bands of N, O and F, is left out, so its count can be short.", "Energies are from the valence-band top, and states are counted down to −12 eV, or −17 for Cs 5p and Ge 4s. A shell may have gaps between its marks, so its centre is a mean and needn't be a level. Weight in a distant band can pull a mark far out, and the centre too.", "The shares of the highest filled and the lowest empty state are means over any states that are degenerate with them. Those within 0.3 eV can differ, since a flatter band nearby can outweigh that state.", "The rest of the states lies in shells that aren't named, such as most elements' outer s, or in no orbital, as between the atoms. Most metals' empty p shells aren't projected on, so their neighbours' counts and shares take in part of that weight.", "The empty d shell of Cs isn't projected on, so the other atoms' shares take in part of that weight.", "These states are calculated without spin–orbit coupling, which would split Cs 5p.", "The remaining notes are on the crystal's structure and ground state.", "In a wide-gap oxide of Ti, V, Nb, Ta, Mo or W, the gap in r²SCAN is typically 0 to 15% below the measured edge of absorption, by our tests."], "values": {"filled_shells": {"Cs 5p": {"electrons_per_atom": 5.9, "centre_eV": -6.04, "lower_mark_eV": -6.5, "upper_mark_eV": -4.8}, "Ti 3d": {"electrons_per_atom": 1.9, "centre_eV": -2.87, "lower_mark_eV": -5.1, "upper_mark_eV": -1.4}, "Ge 4s": {"electrons_per_atom": 0.5, "centre_eV": -7.18, "lower_mark_eV": -7.9, "upper_mark_eV": -4.8}, "Ge 4p": {"electrons_per_atom": 1.0, "centre_eV": -4.02, "lower_mark_eV": -6.4, "upper_mark_eV": -1.6}, "O 2p": {"electrons_per_atom": 5.0, "centre_eV": -2.09, "lower_mark_eV": -5.5, "upper_mark_eV": -0.3}}, "shares_within_0.3_eV_of_the_valence_band_top_percent": {"O 2p": 96, "Ti 3d": 1, "the rest": 3}, "shares_within_0.3_eV_of_the_conduction_band_bottom_percent": {"Ti 3d": 76, "O 2p": 10, "Ge 4p": 5, "Ge 4s": 4, "the rest": 5}, "shares_of_the_highest_filled_state_percent": {"O 2p": 97, "Ti 3d": 1, "the rest": 2}, "shares_of_the_lowest_empty_state_percent": {"Ti 3d": 66, "Ge 4s": 11, "O 2p": 8, "Ge 4p": 3, "the rest": 11}}, "structure": {"cell": {"a": 7.219, "c": 10.425}, "sites": [["Cs", "4f", "1/3", "2/3", 0.0573], ["Ti", "2b", 0, 0, 0], ["Ge", "6h", 0.3694, 0.1398, 0.25], ["O", "6h", 0.4948, 0.4226, 0.25], ["O", "12i", 0.0339, 0.7962, 0.6077]], "relaxed_in": "r²SCAN", "starting_structure": "a measured one from the Crystallography Open Database"}, "ground_state": {"method": "r²SCAN", "program": "our DFT code", "energy_above_hull_meV_per_atom": 0, "magnetic_order": "none"}, "notes_on_the_results": {"notes": ["The highest energy at which Cs 5p holds most of the states is −5.70 eV, with no empty range between that and the next filled states."]}, "run_times": {"this_property": ["Our DFT code, r²SCAN single point with density of states (30 atoms, 48 k-points, 486-point k-mesh for the density of states): 41 s on 16 vCPUs (AMD EPYC)."]}}